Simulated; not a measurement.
{"formula": "NdAlO3", "space_group": "Pm-3m", "property": "Seebeck coefficient against doping and temperature", "of": {"carriers": "holes"}, "method": {"name": "Boltzmann equation at a constant relaxation time, on r²SCAN's bands with spin–orbit coupling", "program": "VASP 6.6.1 and BoltzTraP2 26.3.1", "known_error": "In our only tests with gaps over 1 eV in r²SCAN, on three oxides and TiCoSb, whose gaps reach 2.2 eV, it fell short of all 14 measured coefficients, typically by a third."}, "notes": ["The bands are VASP's, with its own PAW files, since our DFT code can't give spin–orbit coupling with the PAW files that we made to hold 4f in the core. So their gap without the coupling can differ from the ground state's.", "BoltzTraP2 interpolated the bands from 92 k-points that symmetry leaves distinct, and misses further points near the edges by about 1 meV.", "Each mass is that of one parabolic band with as many holes and the same conductivity or Seebeck coefficient.", "While one sign of carrier conducts, the coefficient depends on how the relaxation time changes with energy, and not on its length. The second set of values has scattering in proportion to the density of states, which in doped crystals missed measurements by more, nearly always falling short, and sometimes had the wrong sign.", "Doping only moves the Fermi level in the static crystal's bands, which is crude at 10²¹ per cm³. Phonon drag and polarons are left out, and whether the crystal can be so doped or so heated isn't calculated.", "The remaining notes are on the crystal's structure and ground state.", "A real form can lie above another if it is made at high pressure or temperature. DFT can also misrank two forms, as r²SCAN puts rutile above anatase, and hcp Co above bcc.", "Nd is calculated as trivalent, with its 4f electrons held in the core, so their moment and levels are left out. Its PAW file is pslibrary's, regenerated with an added f projector that was set by agreement with VASP.", "The gap in r²SCAN is usually too narrow, but the 4f levels that are left out, above all Pr's and Tb's, can really lie inside a wide gap, and make the real one narrower still."], "caution": "Some of these results are doubtful; see the notes after them.", "structure": {"cell": {"a": 3.746}, "sites": [["Nd", "1a", 0, 0, 0], ["Al", "1b", 0.5, 0.5, 0.5], ["O", "3c", 0, 0.5, 0.5]], "relaxed_in": "r²SCAN", "starting_structure": "a calculated one from the Materials Project"}, "values": {"net_doping_per_cm3": [1e+18, 1e+19, 1e+20, 1e+21], "seebeck_coefficient_microvolt_per_K": {"300 K": [639, 442, 250, 95], "600 K": [741, 543, 347, 169], "900 K": [805, 607, 410, 222]}, "seebeck_coefficient_with_scattering_by_density_of_states_microvolt_per_K": {"300 K": [571, 375, 192, 54], "600 K": [673, 475, 281, 109], "900 K": [732, 534, 337, 154]}, "conductivity_over_relaxation_time_1e18_per_ohm_m_s": {"300 K": [0.018, 0.18, 1.8, 18], "600 K": [0.018, 0.18, 1.8, 17], "900 K": [0.017, 0.17, 1.7, 16]}, "fermi_level_below_the_valence_band_top_eV": {"300 K": [-0.12, -0.06, 0.0, 0.11], "600 K": [-0.31, -0.19, -0.06, 0.09], "900 K": [-0.52, -0.34, -0.16, 0.05]}, "conductivity_mass_in_electron_masses": {"300 K": [1.5, 1.5, 1.5, 1.6], "600 K": [1.6, 1.6, 1.6, 1.7], "900 K": [1.7, 1.7, 1.7, 1.7]}, "seebeck_mass_in_electron_masses": {"300 K": [3.1, 3.1, 3.1, 3.4], "600 K": [3.4, 3.4, 3.4, 3.6], "900 K": [3.7, 3.7, 3.7, 3.9]}, "highest_power_factor_over_relaxation_time_1e10_W_per_m_K2_s": {"300 K": 16, "600 K": 48, "900 K": 80}, "doping_at_that_power_factor_per_cm3": {"300 K": 7e+20, "600 K": 1e+21, "900 K": 1e+21}, "seebeck_coefficient_at_that_power_factor_microvolt_per_K": {"300 K": 117, "600 K": 169, "900 K": 222}, "gap_of_these_bands_eV": 3.38}, "ground_state": {"method": "r²SCAN", "program": "our DFT code", "energy_above_hull_meV_per_atom": 21, "magnetic_order_without_4f_moments": "none"}, "notes_on_the_results": {"notes": ["The bands have a gap of 3.38 eV, against a gap of 3.40 eV without spin–orbit coupling. The 4f electrons of Nd are held in the core. That leaves out their moments, which would scatter the carriers, and their levels, which may lie in the gap and trap them.", "Within 0.3 eV of their top, the valence bands have maxima at R (one valley, shared by 2 bands) and at R (one valley, 0.02 eV lower). Valleys with a barrier of under 15 meV between them count as one.", "The highest power factor is sought among the dopings of 10¹⁷ to 10²¹ per cm³ that give the coefficient the carriers' own sign, and leave the Fermi level within 0.5 eV of the gap. At 600 and 900 K it is still rising at one of those limits.", "The remaining notes are on the crystal's structure and ground state.", "The crystal lies 21 meV per atom above another structure of this formula, one from the Materials Project in space group R-3c."]}, "run_times": {"this_property": ["VASP, r²SCAN single point, 2 runs (5 atoms): 13 s (5×5×5 k-mesh, light settings) and 28 s (500 k-points) on 4 vCPUs (Intel Xeon).", "VASP, r²SCAN single point with band energies (5 atoms, 256 k-points, bands at 99 k-points): 64 s on 4 vCPUs (AMD EPYC).", "VASP, r²SCAN+SOC single point with band energies, 3 runs (5 atoms, 256 k-points): from 2.9 min (bands at 17 k-points) to 4.4 min (bands at 75 k-points) on 4 vCPUs (AMD EPYC), summing to 10 min.", "BoltzTraP2, band interpolation and Boltzmann transport (5 atoms, 5 bands, 92 irreducible k-points): 5 s on 4 vCPUs (AMD EPYC).", "BoltzTraP2, band interpolation and search for valleys (5 atoms, 5 bands, 92 irreducible k-points): 2 s on 4 vCPUs (AMD EPYC).", "Together these used 49 vCPU-minutes."]}}